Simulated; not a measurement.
{"formula": "CsK2Sb", "space_group": "Fm-3m", "property": "refractive index and optical absorption", "method": {"name": "r²SCAN+rVV10 by independent particles, moved to HSE06's gap, without excitons, local fields, phonons or spin–orbit coupling", "program": "dft", "known_error": "In our tests on 54 crystals with direct gaps over 1.2 eV, it missed the refractive index measured below the gap by 3% on average, while Abbe numbers were about a quarter too high, and absorption near the edge was often only half the measured."}, "notes": ["The onsets share the error of HSE06's gap. In our tests on 150 semiconductors to which it gave 1 to 4 eV, HSE06 missed the measured gap by 0.3 eV on average, and was up to about 1 eV too narrow in ionic ones.", "The remaining notes are on the crystal's structure and ground state.", "The gap in r²SCAN+rVV10 is typically 20 to 30% too narrow, by our tests.", "With spin–orbit coupling a gap in r²SCAN+rVV10 is usually too narrow, so it needn't be nearer the real one than the gap without."], "caution": "Some of these results are doubtful; see the notes after them.", "values": {"refractive_index_at_long_wavelengths": 2.56, "electronic_permittivity": 6.57, "refractive_index_at_589_nm": 3.32, "abbe_number": null, "onset_of_direct_absorption_at_1_per_μm_eV": 1.81, "onset_above_band_gap_eV": 0.03, "onset_of_direct_absorption_at_10_per_μm_eV": 2.04, "direct_absorption_at_589_nm_per_μm": 12, "efficiency_of_an_ideal_solar_cell_0.5_μm_thick_by_direct_absorption_percent": 26.6}, "measured": ["Measured: refractive index 3.21 (at 532 nm)."], "structure": {"cell": {"a": 8.547}, "sites": [["Cs", "4a", 0, 0, 0], ["K", "8c", 0.25, 0.25, 0.25], ["Sb", "4b", 0.5, 0.5, 0.5]], "relaxed_in": "r²SCAN+rVV10", "starting_structure": "a calculated one from the Materials Project"}, "ground_state": {"method": "r²SCAN+rVV10", "program": "dft", "energy_above_hull_meV_per_atom": 0, "magnetic_order": "none"}, "notes_on_the_results": {"notes": ["Every transition is moved up by 0.06 eV, which makes the least direct gap 1.77 eV, as in HSE06. That is also its band gap.", "The transition across r²SCAN+rVV10's least direct gap, at Γ, is allowed: its Kane energy 2|p|²/m is 7.44 eV, as a mean over polarisations. That is summed over the 3 transitions within about 0.03 eV of the lowest.", "Up to 9 eV, the mean ε₂, smoothed, has peaks of 11 at 3.1 eV, 6.1 at 4.5 eV and 3.1 at 6.1 eV.", "Light of 589 nm lies above the direct gap, so the index there is the real part of a complex one, which we haven't tested and which can change fast with the wavelength. The index rises by 0.0418 from 656 to 486 nm, for an Abbe number of 55.3, which doesn't count, since the crystal absorbs at or near those wavelengths.", "Sunlight (AM1.5G) offers 20.4 mA/cm² above the band gap of 1.77 eV, of which a film 500 nm thick on a mirror, with no reflection at its front, absorbs 19.6. With only the radiative loss of a perfect absorber with that gap, a film's efficiency would be 26.6%.", "Spin–orbit coupling, which is left out, narrows the least direct gap by 0.17 eV, and may move the onsets by as much."]}, "run_times": {"this_property": ["HSE06 single point with band energies (4 atoms, 4×4×4 k-mesh, bands at 1 k-point): 7 s on 16 vCPUs (AMD EPYC).", "r²SCAN+rVV10 single point with independent-particle optics, 2 runs (4 atoms, 5×5×5 k-mesh): 6 s (1 k-point for the optics, 10 empty bands) and 13 s (27 empty bands) on 4 vCPUs (AMD EPYC).", "Together these used 3.1 vCPU-minutes."]}}